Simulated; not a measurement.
{"material": "amorphous SiO₂/largely crystalline HfO₂ with an oxide layer of 75% In and 25% Lu", "family": "dipole layers between amorphous silica and largely crystalline hafnia", "design": {"dopant": "In", "codopant": "Lu", "share": 25}, "added_cations_1e14_per_cm2": {"In": 5.44, "Lu": 1.81}, "method": "Learned potentials made this structure. NEP89 quenched the two films, and PET-MAD relaxed them, and then, with every mass set to 25 u, melted the middle of the stack at 5000 K, held it at 3200 K for 4.5 ps, cooled it to 1400 K in 9 ps and then to 100 K, and relaxed it. r²SCAN at 500 eV (PAW, Γ point, dipole correction) then relaxed it for up to 12 steps, towards 0.12 eV/Å. Atoms tagged 0 stayed where the potentials put them, and those tagged 2 moved as one body. The undoped stacks' and crystalline oxides' values were calculated beforehand in the DFT code, with the same PAW files. A threshold shift is the vacuum step of a blank, which is the same stack with a layer of HfO₂, less this stack's.", "check_against_measurements": "This method missed its check: for six elements, differences between mean shifts were 0.32 V off, where 0.25 was allowed and predicting no change gives 0.44. That supports a large change's direction, and not its size. The other quantities are unchecked. No measured shift was compared for In. No measured shift was compared for Lu.", "limits": "There is no silicon channel, gate metal or fixed charge, and the layer was put at the interface by hand. The potentials have no explicit long-range electrostatics. PET-MAD's energies favour large dipoles more than r²SCAN's do, so it probably exaggerates differences between layers. The slab's free faces can set its gap. The melt's height is fixed by an assumed volume for each oxide, which the added thickness mostly repeats.", "note": "This is one small glass. Its step scatters from glass to glass by 0.6 to 1.2 V, depending on the layer, so only the mean of many is a prediction. A state's shares are as the DFT code divides it among the atoms, and another division would give other shares.", "zero_of_the_shifts": "The blank only adds HfO₂ to HfO₂, which should shift nothing, yet its vacuum step lies 0.26 ± 0.05 V from that of the stack with no layer, for an unknown cause. So the zero of these shifts is unsure by about that much, and those from the blank were mostly more negative than the measured ones. This layer's mean shift is negative from the blank and positive from the stack with no layer, so the calculation doesn't show which way it moves a threshold.", "threshold_shift_of_all_cells_V": {"mean": -0.205, "standard_error": 0.072, "cells": 127, "mean_from_the_stack_with_no_layer": 0.057}, "r2SCAN": {"vacuum_step_hafnia_less_silica_eV": -2.516, "slab_gap_eV": 3.15, "highest_filled_state_shares": {"O": 0.95, "Si": 0.03, "Hf": 0.0, "In": 0.01, "Lu": 0.0}, "lowest_empty_state_shares": {"O": 0.56, "Si": 0.03, "Hf": 0.04, "In": 0.36, "Lu": 0.01}, "threshold_shift_V": 0.871, "largest_force_left_eV_per_angstrom": 0.114, "dopants": {"In": {"effective_coordination_number": 4.47, "oxygen_bond_angstrom": 2.093, "share_of_its_oxygens_on_Si": 0.38, "share_of_its_oxygens_on_Hf": 0.57}, "Lu": {"effective_coordination_number": 5.47, "oxygen_bond_angstrom": 2.178, "share_of_its_oxygens_on_Si": 0.11, "share_of_its_oxygens_on_Hf": 0.89}}, "Si_O_Si_bridges": 42, "oxygens_on_one_Si": 12, "O_O_bonds": 0}, "structure_from_the_learned_potentials": {"cell_angstrom": [10.5, 10.5, 29.0], "elements": "O O O O O O Si Si Si O O O Si O Si Si Si Si O O O O O Si O O O Si O O Si O O O Si O O O Si O O Si O O O O O Si Si O Si O O O O O Si O O Si O Si O Si Si Si O O Si O O O O Hf Hf O Hf Hf O O Hf O O O Hf O O O O O O O Hf O Hf O O O O O Hf Hf O O O Hf Hf Hf O Hf O Hf O O O Hf O Hf O O O O O Hf O O O O O Hf O O Hf O Hf O O O Hf O O Hf Hf O O O In In Lu O In O O In In In Lu O O O O O O O", "tags": "11001100000011010001100001110101101101101100000100001011100001010101011112222112122221212122212121222122211211112112121221211112221211111111221211111111111111111111", "positions_angstrom": [[0.31, 5.45, 12.087], [3.345, 5.049, 10.425], [2.245, 6.961, 5.932], [9.739, 0.756, 5.145], [2.092, 2.896, 11.53], [7.307, 10.108, 9.913], [4.377, 3.445, 6.713], [8.325, 4.834, 6.494], [2.793, 5.748, 6.86], [3.972, 4.904, 6.081], [1.731, 2.239, 8.784], [9.006, 8.667, 5.473], [4.916, 10.389, 12.126], [4.068, 9.062, 12.576], [6.05, 4.673, 8.722], [7.747, 0.145, 11.388], [5.438, 9.182, 6.55], [8.047, 7.608, 6.27], [8.058, 1.578, 6.916], [5.878, 3.43, 12.118], [3.278, 7.623, 10.594], [2.16, 9.079, 7.683], [0.265, 2.458, 6.722], [9.608, 6.411, 8.505], [4.755, 3.789, 8.274], [6.936, 3.789, 9.746], [1.447, 9.271, 12.093], [0.26, 10.028, 11.204], [3.973, 8.956, 5.874], [8.448, 4.235, 11.786], [6.451, 1.424, 6.794], [0.586, 1.068, 10.923], [3.456, 3.907, 13.552], [10.213, 9.863, 7.352], [9.775, 4.819, 11.054], [10.459, 3.594, 10.188], [1.187, 9.284, 5.275], [5.509, 6.059, 9.427], [5.102, 4.184, 13.306], [9.506, 5.06, 7.606], [9.337, 6.006, 10.027], [9.316, 4.894, 15.326], [5.422, 9.258, 8.193], [1.712, 4.614, 7.332], [3.032, 2.526, 6.6], [6.487, 8.022, 6.143], [5.645, 2.652, 6.082], [3.886, 6.344, 9.686], [9.346, 2.083, 6.056], [3.34, 6.514, 8.173], [2.411, 8.58, 6.147], [6.914, 4.845, 7.341], [7.786, 1.766, 11.321], [8.411, 7.38, 7.879], [0.348, 9.306, 9.802], [9.224, 10.014, 11.802], [1.118, 2.464, 10.297], [0.404, 7.352, 8.276], [8.251, 6.157, 5.557], [1.647, 2.975, 7.354], [6.047, 0.08, 5.99], [2.79, 8.226, 12.044], [5.942, 1.275, 8.327], [7.247, 3.296, 11.249], [10.173, 9.781, 5.731], [5.846, 10.424, 9.237], [8.738, 3.546, 5.572], [4.804, 0.076, 10.486], [0.667, 8.96, 8.296], [5.67, 3.889, 14.791], [4.281, 1.101, 12.96], [2.514, 2.46, 16.116], [5.383, 5.837, 16.502], [2.157, 4.463, 22.322], [9.154, 4.456, 22.328], [0.405, 0.321, 22.031], [0.41, 7.046, 23.424], [3.862, 8.554, 19.689], [0.46, 3.918, 18.111], [7.408, 5.572, 22.044], [6.381, 6.123, 14.836], [7.408, 0.322, 22.037], [5.659, 5.902, 23.855], [0.389, 3.043, 21.84], [3.906, 1.793, 23.423], [2.401, 5.618, 16.24], [2.155, 0.653, 23.84], [2.203, 10.085, 16.045], [5.654, 3.091, 23.808], [0.087, 6.342, 19.198], [2.165, 8.346, 23.787], [3.924, 8.295, 21.835], [0.401, 1.794, 23.422], [9.09, 10.212, 16.203], [3.915, 7.048, 23.423], [3.915, 4.41, 18.264], [9.161, 8.343, 23.8], [9.158, 4.175, 20.17], [2.161, 5.906, 23.846], [2.148, 3.093, 23.79], [5.66, 9.708, 22.319], [0.596, 2.675, 19.706], [9.157, 0.648, 23.848], [3.91, 0.322, 22.029], [5.665, 8.344, 23.798], [7.304, 8.24, 19.697], [8.775, 8.156, 16.529], [5.66, 4.457, 22.331], [0.291, 4.653, 14.678], [9.216, 0.213, 18.267], [2.159, 4.151, 20.218], [4.02, 2.965, 19.692], [5.652, 0.648, 23.846], [9.133, 9.32, 20.138], [9.535, 6.122, 16.446], [7.404, 1.794, 23.43], [10.379, 8.1, 15.051], [9.156, 9.707, 22.321], [5.262, 5.813, 13.204], [9.163, 5.901, 23.852], [3.914, 3.044, 21.842], [7.241, 7.81, 15.417], [3.912, 5.57, 22.038], [9.206, 5.109, 18.292], [4.493, 1.852, 17.739], [7.386, 9.413, 18.052], [9.103, 3.621, 16.322], [9.148, 3.091, 23.806], [7.402, 3.041, 21.845], [2.158, 9.712, 22.315], [5.472, 7.234, 19.5], [0.406, 5.569, 22.038], [2.638, 0.844, 17.444], [2.094, 9.508, 20.243], [0.563, 8.205, 19.667], [7.394, 4.189, 18.273], [8.024, 6.876, 18.402], [5.753, 9.622, 20.16], [5.8, 0.441, 18.476], [4.024, 9.86, 18.173], [0.404, 8.294, 21.838], [7.412, 7.048, 23.43], [7.516, 2.811, 19.744], [7.414, 8.292, 21.84], [6.536, 10.212, 12.411], [9.348, 1.625, 19.831], [0.468, 2.767, 16.018], [2.495, 1.904, 13.358], [1.999, 5.448, 18.376], [10.321, 8.905, 17.98], [5.806, 5.51, 18.484], [2.416, 6.99, 13.075], [5.694, 4.235, 20.237], [0.395, 10.101, 15.14], [1.264, 6.587, 14.832], [2.268, 4.991, 12.078], [3.962, 4.091, 16.103], [7.527, 1.445, 18.145], [5.706, 1.725, 19.994], [8.096, 5.268, 14.398], [2.374, 1.715, 19.414], [2.455, 7.361, 19.024], [0.459, 1.266, 17.726], [0.669, 1.482, 14.245]]}, "structure_after_r2SCAN": {"cell_angstrom": [10.5, 10.5, 29.0], "elements": "O O O O O O Si Si Si O O O Si O Si Si Si Si O O O O O Si O O O Si O O Si O O O Si O O O Si O O Si O O O O O Si Si O Si O O O O O Si O O Si O Si O Si Si Si O O Si O O O O Hf Hf O Hf Hf O O Hf O O O Hf O O O O O O O Hf O Hf O O O O O Hf Hf O O O Hf Hf Hf O Hf O Hf O O O Hf O Hf O O O O O Hf O O O O O Hf O O Hf O Hf O O O Hf O O Hf Hf O O O In In Lu O In O O In In In Lu O O O O O O O", "tags": "11001100000011010001100001110101101101101100000100001011100001010101011112222112122221212122212121222122211211112112121221211112221211111111221211111111111111111111", "positions_angstrom": [[0.342, 5.514, 12.101], [3.317, 5.203, 10.495], [2.245, 6.961, 5.932], [9.739, 0.756, 5.145], [2.302, 3.01, 11.499], [7.437, 10.106, 9.817], [4.377, 3.445, 6.713], [8.325, 4.834, 6.494], [2.793, 5.748, 6.86], [3.972, 4.904, 6.081], [1.731, 2.239, 8.784], [9.006, 8.667, 5.473], [5.207, 10.379, 12.131], [4.232, 9.164, 12.601], [6.05, 4.673, 8.722], [7.921, 0.119, 11.293], [5.438, 9.182, 6.55], [8.047, 7.608, 6.27], [8.058, 1.578, 6.916], [5.982, 3.576, 11.935], [3.47, 7.781, 10.515], [2.16, 9.079, 7.683], [0.265, 2.458, 6.722], [9.608, 6.411, 8.505], [4.755, 3.789, 8.274], [7.046, 3.772, 9.634], [1.645, 9.326, 12.062], [0.444, 10.084, 11.202], [3.973, 8.956, 5.874], [8.53, 4.217, 11.749], [6.451, 1.424, 6.794], [0.79, 1.129, 11.006], [3.942, 4.212, 13.509], [10.213, 9.863, 7.352], [9.856, 4.849, 11.056], [10.585, 3.629, 10.234], [1.187, 9.284, 5.275], [5.534, 6.048, 9.439], [5.556, 4.506, 13.164], [9.506, 5.06, 7.606], [9.37, 6.011, 10.029], [10.293, 5.044, 15.221], [5.422, 9.258, 8.193], [1.712, 4.614, 7.332], [3.032, 2.526, 6.6], [6.487, 8.022, 6.143], [5.645, 2.652, 6.082], [3.925, 6.406, 9.673], [9.346, 2.083, 6.056], [3.34, 6.514, 8.173], [2.411, 8.58, 6.147], [6.914, 4.845, 7.341], [7.842, 1.746, 11.256], [8.411, 7.38, 7.879], [0.484, 9.376, 9.797], [9.397, 10.061, 11.743], [1.259, 2.52, 10.328], [0.404, 7.352, 8.276], [8.251, 6.157, 5.557], [1.647, 2.975, 7.354], [6.047, 0.08, 5.99], [3.002, 8.324, 11.977], [5.942, 1.275, 8.327], [7.362, 3.288, 11.131], [10.173, 9.781, 5.731], [5.938, 10.412, 9.212], [8.738, 3.546, 5.572], [4.978, 0.096, 10.518], [0.667, 8.96, 8.296], [6.345, 4.08, 14.524], [4.816, 1.146, 13.02], [3.506, 2.601, 16.195], [6.46, 5.883, 16.409], [3.271, 4.601, 22.27], [10.268, 4.595, 22.276], [1.519, 0.46, 21.978], [1.524, 7.184, 23.371], [4.953, 8.704, 19.633], [1.529, 4.054, 18.06], [8.522, 5.71, 21.991], [7.286, 6.216, 14.672], [8.522, 0.461, 21.985], [6.774, 6.041, 23.802], [1.504, 3.181, 21.787], [5.02, 1.932, 23.371], [3.393, 5.786, 16.283], [3.269, 0.792, 23.788], [3.178, 10.201, 16.077], [6.768, 3.229, 23.756], [1.153, 6.497, 19.137], [3.279, 8.484, 23.734], [5.038, 8.434, 21.783], [1.516, 1.933, 23.37], [10.08, 10.385, 16.208], [5.029, 7.187, 23.37], [4.998, 4.561, 18.238], [10.275, 8.482, 23.748], [10.268, 4.318, 20.103], [3.275, 6.045, 23.794], [3.263, 3.231, 23.737], [6.775, 9.846, 22.266], [1.656, 2.806, 19.67], [10.271, 0.786, 23.796], [5.024, 0.461, 21.976], [6.779, 8.483, 23.746], [8.379, 8.374, 19.649], [9.701, 8.318, 16.459], [6.774, 4.596, 22.279], [1.28, 4.845, 14.551], [10.284, 0.335, 18.246], [3.25, 4.281, 20.183], [5.108, 3.097, 19.642], [6.766, 0.786, 23.794], [10.22, 9.458, 20.093], [10.553, 6.29, 16.331], [8.518, 1.933, 23.378], [11.312, 8.318, 15.053], [10.27, 9.846, 22.269], [5.951, 6.089, 13.134], [10.277, 6.039, 23.8], [5.028, 3.182, 21.79], [8.211, 7.869, 15.328], [5.026, 5.708, 21.986], [10.275, 5.263, 18.213], [5.555, 1.994, 17.723], [8.438, 9.53, 18.005], [10.146, 3.822, 16.289], [10.262, 3.23, 23.754], [8.516, 3.179, 21.793], [3.273, 9.85, 22.263], [6.552, 7.374, 19.433], [1.521, 5.707, 21.985], [3.692, 0.963, 17.437], [3.193, 9.664, 20.183], [1.647, 8.357, 19.6], [8.482, 4.328, 18.239], [9.076, 7.007, 18.345], [6.852, 9.763, 20.114], [6.874, 0.597, 18.428], [5.123, 9.989, 18.115], [1.518, 8.432, 21.785], [8.527, 7.186, 23.378], [8.604, 2.95, 19.702], [8.528, 8.431, 21.788], [6.799, 10.069, 12.347], [10.412, 1.762, 19.822], [1.473, 2.912, 16.068], [3.159, 2.186, 13.188], [3.072, 5.585, 18.414], [11.372, 9.034, 17.932], [6.879, 5.643, 18.405], [2.73, 7.069, 13.002], [6.792, 4.381, 20.186], [1.39, 10.276, 15.136], [2.186, 6.799, 15.017], [2.301, 5.088, 12.202], [4.902, 4.233, 16.069], [8.606, 1.585, 18.119], [6.788, 1.863, 19.962], [8.993, 5.308, 14.371], [3.452, 1.858, 19.399], [3.539, 7.512, 18.989], [1.515, 1.394, 17.762], [1.514, 1.679, 14.327]]}, "run_times": ["melt and quench of 2 cells with the learned potential PET-MAD, 64 runs (164 atoms): 2,206 to 5,253 s each on 4 vCPUs (AMD EPYC, Intel Xeon).", "r²SCAN relaxation, 128 runs (164 atoms): 121 to 874 s each on 16 vCPUs (AMD EPYC, Intel Xeon).", "HSE06 single point, 4 runs (164 atoms): 380 to 559 s each on 16 vCPUs (AMD EPYC)."]}